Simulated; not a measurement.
{"formula": "Sc6PS2", "space_group": "C2/m", "property": "orbital make-up of the electronic states", "method": {"name": "r²SCAN, with Löwdin's projections of the states", "program": "our DFT code", "known_error": "In our tests on 61 crystals, our DFT code and VASP agreed within 0.05 eV on a centre and 1 point on a share nine times in ten, but another choice of orbitals often changes a share by 10 to 60% of itself, and typically moves a centre by 0.1 eV, or by 0.3 for an early metal's d and 0.7 for a metal's p."}, "notes": ["Our DFT code projects the states on free atoms' orbitals, made orthogonal by Löwdin's method, and our own script averages over energy, so counts and shares are approximate.", "A shell's centre is the mean energy of the middle 80% of its filled states, over all its element's atoms, and its marks are the means around their 10% and 90% points. Its count includes its share of the bonds, so a formally empty shell has one too.", "Energies are from the Fermi level, and states are counted down to −17 eV. A shell may have gaps between its marks, so its centre is a mean and needn't be a level. Weight in a distant band can pull a mark far out, and the centre too.", "Densities of states are of both spins, and are converged to about 5%, except beside narrow peaks and in dips. Those at the Fermi level are averaged over about 0.1 eV, so beside a steep edge they take in its tail.", "The rest of the states lies in shells that aren't named, such as most elements' outer s, or in no orbital, as between the atoms. Most metals' empty p shells aren't projected on, so their neighbours' counts and shares take in part of that weight.", "The d shell of Sc is wide enough to take in part of the neighbours' states, so its weight in the filled states and at the Fermi level can be too high.", "The remaining notes are on the crystal's structure and ground state.", "r²SCAN can give a metal moments that are too large, or that the real one lacks, and can choose the wrong order."], "values": {"filled_shells": {"Sc 3d": {"electrons_per_atom": 1.9, "centre_eV": -1.88, "lower_mark_eV": -6.5, "upper_mark_eV": -0.2}, "P 3p": {"electrons_per_atom": 4.0, "centre_eV": -3.34, "lower_mark_eV": -4.9, "upper_mark_eV": -1.9}, "S 3p": {"electrons_per_atom": 4.7, "centre_eV": -5.31, "lower_mark_eV": -6.3, "upper_mark_eV": -3.8}}, "states_at_the_fermi_level_per_eV_per_atom": 0.57, "mean_states_per_eV_per_atom_in_ranges_from_the_fermi_level": {"−1.5 to 0 eV": 0.66, "−0.3 to 0 eV": 0.7, "0 to 0.3 eV": 0.36, "0 to 1.5 eV": 0.78}, "shares_at_the_fermi_level_percent": {"Sc 3d": 88, "S 3p": 1, "P 3p": 1, "the rest": 10}, "states_at_the_fermi_level_per_eV_per_atom_of_its_element": {"Sc 3d": 0.76, "P 3p": 0.056, "S 3p": 0.034}}, "structure": {"cell": {"a": 13.088, "b": 3.565, "c": 8.45, "beta": 104.98}, "sites": [["Sc", "4i", 0.0223, 0, 0.3109], ["Sc", "4i", 0.3115, 0, 0.3559], ["Sc", "4i", 0.3567, 0, 0.9768], ["P", "2a", 0, 0, 0], ["S", "4i", 0.3324, 0, 0.6646]], "relaxed_in": "r²SCAN", "starting_structure": "a calculated one from the Alexandria database"}, "ground_state": {"method": "r²SCAN", "program": "our DFT code", "energy_above_hull_meV_per_atom": 73, "magnetic_order": "antiferromagnetic"}, "notes_on_the_results": {"notes": ["Within 1.5 eV of the Fermi level the density of states, per eV and atom and averaged over about 0.1 eV, is highest (1.60) at +0.45 eV. It stays above half of that from +0.28 to +0.68 eV. Within 1.5 eV of the Fermi level it is lowest (0.30) at +0.15 eV."]}, "run_times": {"this_property": ["Our DFT code, r²SCAN single point with density of states, 2 runs (9 atoms, 500 k-points, 2,888-point k-mesh for the density of states, spin-polarised): 4.0 to 6.6 min each on 16 vCPUs (AMD EPYC)."]}}